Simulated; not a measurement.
{"formula": "Cs(NH3)OH", "space_group": "C2/m", "property": "relaxed structure and formation energy", "method": {"name": "r²SCAN+rVV10", "program": "dft", "known_error": "On layered crystals in our tests, it missed measured formation enthalpies by 0.08 eV per atom and volumes by 1.9% on average. Its competing phases and elements may have used any of our builds. Put on one zero, their energies agreed within 0.13 meV per atom in nine of ten, but about one magnetic run in fifty ended in another state."}, "notes": ["A learned potential took the relaxation's first steps, and DFT finished it. No distortion of lower symmetry was looked for, except any that an order of spins or orbitals brings, so the crystal may be unstable against one.", "The hull is built from a list of measured and predicted phases of these elements, in the same method. Most of those were relaxed by a learned potential and then loosely by DFT, which in a few left the potential's cell as it was.", "The formation energy leaves out zero-point energy, which matters with so much hydrogen, and in our tests those of compounds rich in N–H bonds lay 0.06 to 0.19 eV per atom below their measured enthalpies.", "A label such as H1 counts that element's sites, in the structure's order.", "The formation energy is relative to bcc Cs, O₂ molecules, N₂ molecules and H₂ molecules.", "The gap in r²SCAN+rVV10 is typically 20 to 30% too narrow, by our tests."], "structure": {"cell": {"a": 9.539, "b": 5.29, "c": 8.316, "beta": 124.4}, "sites": [["Cs", "4i", 0.0746, 0, 0.3225], ["O", "4i", 0.2718, 0, 0.7579], ["N", "4i", 0.3351, 0, 0.1564], ["H", "4i", 0.3083, 0, 0.0179], ["H", "4i", 0.3921, 0, 0.813], ["H", "8j", 0.2179, 0.3416, 0.8274]], "relaxed_in": "r²SCAN+rVV10", "before_relaxation": {"source": "a calculated one from the Alexandria database", "space_group": "C2/m", "cell": {"a": 9.695, "b": 5.388, "c": 8.544, "beta": 119.96}, "sites": [["Cs", "4i", 0.0812, 0, 0.3254], ["O", "4i", 0.2462, 0, 0.7353], ["N", "4i", 0.3495, 0, 0.1491], ["H", "4i", 0.3089, 0, 0.0118], ["H", "4i", 0.3617, 0, 0.7876], ["H", "8j", 0.1963, 0.3445, 0.8221]]}}, "values": {"formation_energy_eV_per_atom": -0.835, "energy_above_hull_meV_per_atom": 24, "cohesive_energy_eV_per_atom": 3.37, "band_gap_eV": 4.36, "gap_is_direct": false, "least_direct_gap_eV": 4.38, "density_g_per_cm3": 3.2, "volume_Å3_per_atom": 12.37, "magnetic_order": "none", "dimensions_of_bonding": 2, "is_polar": false, "nearest_neighbours_Å": {"O–H": 0.97, "N–H": 1.03, "Cs–O": 2.98}, "neighbours": {"Cs": "4 O (1 at 2.98, 1 at 2.99 and 2 at 3.27 Å) and 4 N (2 at 3.25, 1 at 3.46 and 1 at 3.68 Å)", "O": "1 H at 0.97 Å and 4 Cs (1 at 2.98, 1 at 2.99 and 2 at 3.27 Å)", "N": "3 H at 1.03 Å and 4 Cs (2 at 3.25, 1 at 3.46 and 1 at 3.68 Å)", "H1": "1 N at 1.03 Å, facing 1 O at 1.99 Å (N–H···O 176°)", "H2": "1 O at 0.97 Å, facing 1 N at 2.47 Å (O–H···N 162°)", "H3": "1 N at 1.03 Å, facing 1 O at 2.05 Å (N–H···O 168°)"}, "shortest_distances_of_other_pairs_Å": {"Cs–Cs": 3.94}, "lowest_mixture_of_other_formulas": [{"formula": "NH3", "space_group": "P2_13", "share_of_atoms": 0.571, "formation_energy_eV_per_atom": -0.365, "structure_is_from": "the Materials Project"}, {"formula": "CsOH", "space_group": "Cmc2_1", "share_of_atoms": 0.429, "formation_energy_eV_per_atom": -1.466, "structure_is_from": "the Materials Project"}], "energy_above_that_mixture_meV_per_atom": 2}, "notes_on_the_results": {"notes": ["The strongest bonds, judged by their lengths, form layers, and the shortest contact between those is O–H at 1.99 Å. Between atoms other than H it is O–N at 3.01 Å.", "The crystal lies 24 meV per atom above another structure of this formula, one from the Materials Project in space group P2_1/c. That structure has a formation energy of −0.859 eV per atom and 11.3 Å³ per atom, and is listed with 56 atoms in its primitive cell. On its own mesh of k-points, that structure's gap is 4.8 eV in r²SCAN+rVV10. The Materials Project or the COD lists a sample in that space group.", "No moments survive from a start with parallel spins.", "The band gap is indirect, from a point near k = (0, 0, 0.3) to Γ. At their nearest, the two edges' k-points lie 0.27 Å⁻¹ apart. The least direct gap lies at Γ. Here k is in the reciprocal axes of the conventional cell."]}, "run_times": {"relaxation_and_ground_state": ["The learned potential PET-MAD, first guess at the structure, which DFT may not use (14 atoms): 12 s on 4 vCPUs (Intel Xeon).", "r²SCAN+rVV10 single point (14 atoms, 60 k-points, spin-polarised): 16 s on 4 vCPUs (Intel Xeon).", "r²SCAN+rVV10 single point (14 atoms, 240 k-points): 6 s on 16 vCPUs (Intel Xeon).", "r²SCAN+rVV10 relaxation, 2 runs (14 atoms, 60 k-points): 5 s (2 steps) and 13 s (12 steps) on 16 vCPUs (Intel Xeon).", "r²SCAN+rVV10 single point with band energies (14 atoms, 60 k-points, bands at 113 k-points): 7 s on 16 vCPUs (Intel Xeon).", "r²SCAN+rVV10 single point with band energies (14 atoms, 60 k-points, bands at 16 k-points): 13 s on 4 vCPUs (Intel Xeon).", "Together these used 11 vCPU-minutes."]}}